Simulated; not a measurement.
{"formula": "Ba2CaCr2O6", "space_group": "I4/mmm", "property": "Bader charges", "method": {"name": "r²SCAN+U (U = 1 eV on Cr), with Bader's analysis of the density", "program": "our DFT code", "known_error": "In our tests on over 100 crystals, our DFT code's and VASP's mean charges of an element differed by 0.01 e in the median, and by about 0.3 e at most, in perchlorates, where our DFT code's match a calculation with all the electrons."}, "notes": ["A Bader charge is not an oxidation state: in a salt it's usually smaller, and in an alloy it also counts how the atoms share the space.", "Our own script averages the atoms' charges, and gives any maximum of the density on a bond between two like atoms of a non-metal or metalloid to those atoms.", "The remaining notes are on the crystal's structure and ground state.", "In our tests on oxides, the gap in r²SCAN with a U missed measured ones by 0.5 eV on average, and was about as often too wide as too narrow.", "r²SCAN+U can choose the wrong magnetic order, or give one to a crystal that really has none."], "structure": {"cell": {"a": 3.926, "c": 20.15}, "sites": [["Ba", "4e", 0, 0, 0.1776], ["Ca", "2a", 0, 0, 0], ["Cr", "4e", 0, 0, 0.4081], ["O", "4e", 0, 0, 0.3141], ["O", "8g", 0, 0.5, 0.0758]], "relaxed_in": "r²SCAN+U (U = 1 eV on Cr)", "starting_structure": "a calculated one from the Open Quantum Materials Database"}, "values": {"mean_charges_e": {"Ba": 1.52, "Ca": 1.59, "Cr": 1.76, "O": -1.36}, "mean_basin_volumes_Å3": {"Ba": 22.4, "Ca": 11.4, "Cr": 8.9, "O": 13.5}}, "ground_state": {"method": "r²SCAN+U", "program": "our DFT code", "energy_above_hull_meV_per_atom": 39, "magnetic_order": "antiferromagnetic"}, "run_times": {"this_property": ["Our DFT code, r²SCAN+U single point with Bader charges (11 atoms, 256 k-points, spin-polarised): 53 s on 4 vCPUs (AMD EPYC)."]}}